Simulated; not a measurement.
{"formula": "TaSi", "space_group": "P2_13", "property": "relaxed structure and formation energy", "method": {"name": "r²SCAN", "program": "dft", "known_error": "On alloys and other crystals with few anions or none in our tests, it missed measured formation enthalpies by 0.05 eV per atom and volumes by 1.5% on average. Its competing phases and elements may have used any of our builds. Put on one zero, their energies agreed within 0.13 meV per atom in nine of ten, but about one magnetic run in fifty ended in another state."}, "notes": ["A learned potential took the relaxation's first steps, and DFT finished it. No distortion of lower symmetry was looked for, except any that an order of spins or orbitals brings, so the crystal may be unstable against one.", "The values with spin–orbit coupling rest on a further run, with no atom moved. All the others leave it out.", "The hull is built from a list of measured and predicted phases of these elements, in the same method. Most of those were relaxed by a learned potential and then loosely by DFT, which in a few left the potential's cell as it was.", "In our tests the cohesive energies of 22 transition metals missed by 0.4 eV per atom on average, and a compound carries its elements' errors in proportion.", "The states at the Fermi level are averaged over about 0.1 eV.", "The formation energy is relative to bcc Ta and diamond Si.", "Our list of phases has no other structure of this formula, so none was compared."], "values": {"formation_energy_eV_per_atom": -0.462, "energy_above_hull_meV_per_atom": 118, "cohesive_energy_eV_per_atom": 6.77, "band_gap_eV": 0.0, "states_at_fermi_level_per_eV_per_atom": 0.3, "unenhanced_sommerfeld_coefficient_mJ_per_K2_per_mol_of_atoms": 0.7, "density_g_per_cm3": 11.0, "volume_Å3_per_atom": 15.78, "magnetic_order": "none", "formation_energy_with_spin_orbit_eV_per_atom": -0.47, "band_gap_with_spin_orbit_eV": 0.0, "states_at_fermi_level_with_spin_orbit_per_eV_per_atom": 0.3, "dimensions_of_bonding": 3, "is_polar": false, "nearest_neighbours_Å": {"Ta–Si": 2.54}, "neighbours": {"Ta": "7 Si (1 at 2.54, 3 at 2.65 and 3 at 2.78 Å) and 6 Ta at 3.08 Å", "Si": "7 Ta (1 at 2.54, 3 at 2.65 and 3 at 2.78 Å)"}, "shortest_distances_of_other_pairs_Å": {"Si–Si": 3.1}, "lowest_mixture_of_other_formulas": [{"formula": "Ta5Si3", "space_group": "I4/mcm", "share_of_atoms": 0.571, "formation_energy_eV_per_atom": -0.669, "structure_is_from": "the Materials Project"}, {"formula": "TaSi2", "space_group": "P6_422", "share_of_atoms": 0.429, "formation_energy_eV_per_atom": -0.46, "structure_is_from": "the Materials Project"}], "energy_above_that_mixture_meV_per_atom": 118}, "structure": {"cell": {"a": 5.016}, "sites": [["Ta", "4a", 0.1105, 0.1105, 0.1105], ["Si", "4a", 0.4032, 0.4032, 0.4032]], "relaxed_in": "r²SCAN", "before_relaxation": {"source": "a calculated one from the Open Quantum Materials Database", "space_group": "P2_13", "cell": {"a": 5.039}, "sites": [["Ta", "4a", 0.1106, 0.1106, 0.1106], ["Si", "4a", 0.4026, 0.4026, 0.4026]]}}, "notes_on_the_results": {"notes": ["No lower state came from starting with parallel spins."]}, "run_times": {"relaxation_and_ground_state": ["The learned potential PET-MAD, first guess at the structure, which DFT may not use (8 atoms): 9 s on 4 vCPUs (Intel Xeon).", "r²SCAN single point, 5 runs (8 atoms): from 6 s (250 k-points, light settings) to 11 s (250 k-points, spin-polarised, light settings) on 4 vCPUs (AMD EPYC), summing to 42 s.", "r²SCAN relaxation (8 atoms, 432 k-points, 5 steps): 13 s on 4 vCPUs (AMD EPYC).", "r²SCAN single point with band energies (8 atoms, 432 k-points, bands at 139 k-points): 16 s on 4 vCPUs (AMD EPYC).", "r²SCAN single point with density of states (8 atoms, 128 k-points, 1,024-point k-mesh for the density of states): 11 s on 4 vCPUs (AMD EPYC).", "r²SCAN+SOC single point with density of states (8 atoms, 128 k-points, 1,024-point k-mesh for the density of states): 11 s on 16 vCPUs (AMD EPYC).", "Together these used 9.0 vCPU-minutes."]}}